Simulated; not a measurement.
{"formula": "AlN", "space_group": "F-43m", "property": "the electronic and static permittivities, Born charges and optical vibrations at Γ", "method": {"name": "the dielectric response, starting from the crystal as relaxed in HSE06", "program": "our DFT code", "run_in": "HSE06", "as_run": ["Our DFT code calculated the response to a field and the vibrations at Γ by perturbation theory in HSE06, for the relaxed crystal."], "by_quantity": ["birefringence: HSE06, of the electrons alone, at long wavelengths; in size", "refractive index: HSE06, of the electrons alone, at long wavelengths"], "in_general": "Perturbation theory gives the electronic permittivity and, except in most magnets, the Born charges. Where it can't take the ground state's functional, another stands in. Harmonic vibrations give the ions' part. Against measurements, r²SCAN's electronic permittivity was typically 5% off (HSE06's 2%), at worst 31% high or 66% low, and the top frequency 3%. Across 120 crystals, r²SCAN's static permittivity was typically 4% off below 20, and 21% above. Our DFT code gives the electrons' response and force constants. A repeat uses VASP. Our own scripts take slopes where runs give only forces or Berry phases, impose symmetry and sum rules, find the modes, and apply Gonze and Lee's formulas."}, "notes": ["Our DFT code calculated the response to a field and the vibrations at Γ by perturbation theory in HSE06, for the relaxed crystal."], "values": {"electronic_permittivity": 4.19, "static_permittivity": 8.0, "refractive_index": 2.048, "birefringence": 0, "lowest_optical_vibration_at_Γ_in_cm⁻¹": 665, "highest_vibration_at_Γ_without_the_longitudinal_shift_in_cm⁻¹": 665, "highest_vibration_at_Γ_with_the_longitudinal_shift_in_cm⁻¹": 917}, "structure": {"cell": {"a": 4.365}, "sites": [["Al", "4a", 0, 0, 0], ["N", "4c", 0.25, 0.25, 0.25]], "relaxed_in": "HSE06", "starting_structure": "a calculated one from the Materials Cloud three-dimensional crystals database, as copied in the data set Massive Atomic Diversity"}, "notes_on_the_results": {"notes": ["Electronic permittivity ε∞, with the ions held: 4.19. Well below the gap and above the vibrations, the mean gives a refractive index of 2.048.", "Born charges in e, as means over directions: Al +2.55, N −2.55.", "Static permittivity, with the ions free and the cell held: 7.98. The ions' part comes from the vibration at 665 cm⁻¹, whose kinetic energy is 66% N and 34% Al.", "Optical vibrations at Γ, without the longitudinal shift, in cm⁻¹: 665* (×3). Those marked * are infrared-active. With the field that a long polar wave brings, the highest frequency in any direction is 917 cm⁻¹."]}, "run_times": {"this_calculation": ["Our DFT code, HSE06 DFPT Γ-point phonons with their ground state (2 atoms, 432 k-points): 13 s on 16 vCPUs (Intel Xeon).", "Our DFT code, HSE06 single point (2 atoms, 5×5×5 k-mesh): 5 s on 16 vCPUs (AMD EPYC).", "Our DFT code, HSE06 DFPT permittivity and Born charges with their ground state (2 atoms, 5×5×5 k-mesh, 6×6×6 k-mesh for the field's response in a reduced basis, 4×4×4 k-mesh for the exact exchange in that response): 32 s on 16 vCPUs (Intel Xeon).", "Together these used 13 vCPU-minutes."]}}